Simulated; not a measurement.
{"formula": "Cu2GeS3", "space_group": "Imm2", "property": "point defect", "of": {"defect": "Ge on S's site", "site": ["S", "2b", 0, 0.5, 0.2591]}, "method": {"name": "HSE06 supercell at one k-point, with the atoms held where r²SCAN left them after a search in PBEsol, and corrected for its size", "program": "VASP 6.6.1, with our DFT code for the band gap and the permittivities, our DFT code for the step to the valence-band top, our DFT code for the search for higher spins, and pydefect 0.10.1 for the correction", "known_error": "This sort of defect wasn't checked systematically, but donors' levels deeper than 0.1 eV were 0.3 eV from measured ones on average, and anion vacancies' 0.5 eV; those tests had no host whose gap r²SCAN closes. Any check of this hybrid's levels against measurement, here or in the notes, used r²SCAN's step from the supercell's highest filled level to the valence-band top. None was repeated with the hybrid's own step, which is used here. That step is calculated in our DFT code, and is taken to be the same in VASP."}, "notes": ["Only the nearest neighbours are listed, so longer bonds may be left out.", "The remaining notes are on the crystal's structure and ground state.", "r²SCAN puts Cu's and Ag's filled d levels too high, so such a compound's gap is typically 0.6 to 1.1 eV too narrow, and can close."], "caution": "Some of these results are doubtful; see the notes after them.", "values": {"host_band_gap_eV": 0.65, "stable_charges": [0, -1], "further_charges_may_be_stable": true, "transition_levels": [{"charges": "0/-1", "above_valence_band_eV": 0.59, "below_conduction_band_eV": 0.06}]}, "structure": {"cell": {"a": 3.748, "b": 11.105, "c": 5.277}, "sites": [["Cu", "4d", 0, 0.3334, 0], ["Ge", "2a", 0, 0, 0.0304], ["S", "2b", 0, 0.5, 0.2591], ["S", "4d", 0, 0.1678, 0.2562]], "relaxed_in": "r²SCAN", "starting_structure": "a calculated one from the Materials Project"}, "ground_state": {"method": "r²SCAN", "program": "our DFT code", "energy_above_hull_meV_per_atom": 11, "magnetic_order": "none"}, "notes_on_the_results": {"notes": ["Charges from 0 to −2 were calculated, in a supercell of 54 atoms whose images lie 11.1 Å apart. There, at one mean-value k-point, away from Γ, VASP relaxed eleven defect structures with PBEsol, and then, with r²SCAN, the best at each charge that the defect held. A relaxation stops, often at its first step in the second functional, once it is predicted to gain under 4 meV more in the first or 8 meV in the second, and that gain is counted. One that runs out of steps may have up to 50 meV left. The size correction (after Kumagai and Oba) uses a static permittivity of 9.1 to 12.6 by axis, from our DFT code's perturbation theory with r²SCAN. That functional gives this crystal next to no gap, so the permittivity is a rough one, from a coarse k-mesh that avoids the points of high symmetry, and with the response to a field in HSE06. Of two sites it is on the one that is lowest at a charge of −2, by 0.88 eV in PBEsol. Its other charges were started only there, and on another site its levels may differ.", "VASP then ran HSE06 on two of the defect's structures and on the perfect cell, with the atoms held. Those are the states that were stable in r²SCAN or might become so, and the hybrid hasn't tested any other charge. The valence-band top is the perfect cell's highest level, moved by HSE06's own step from its k-point to the true top, and the gap of 0.6 eV is HSE06's by our DFT code. The step from the perfect cell's highest filled level to the valence-band top is 0.29 eV, by two HSE06 runs in our DFT code on r²SCAN's structures: the perfect supercell at its one k-point, and the crystal's own cell on a k-mesh. Having only one k-point shifts that level, usually downwards through the exact exchange, and counting the step from it cancels that error.", "As the Fermi level rises through the gap, the defect's charge goes from 0 to −1. (0/−1) lies 0.59 eV above the valence-band top and 0.06 eV below the conduction-band bottom. No positive state was found to be stable in the gap.", "Counting from the valence-band top, the study from r²SCAN's energies, in the same gap, has no level in the gap.", "At a charge of −1, with one unpaired electron and 54% of the atoms' spin on one Ge and one Cu, it has 2 Cu at 2.33 to 2.39 Å and 2 Ge at 2.43 Å, where S had 2 Cu at 2.30 Å and 2 Ge at 2.36 Å, and lies 0.3 Å off the site. At a charge of 0, it has 2 Cu at 2.35 to 2.46 Å and 2 Ge at 2.48 Å, where S had 2 Cu at 2.30 Å and 2 Ge at 2.36 Å, and lies 0.4 Å off the site.", "Where a closed shell's last filled and first empty orbitals lay close in energy and were at least partly localised, our DFT code relaxed it in r²SCAN both without spin and as a triplet. For the charge of 0, where they lay 0.26 eV apart, the triplet puts a hole into the valence band, and so isn't counted as a state of the defect; its total energy is 0.17 eV higher than the closed shell's. Our DFT code then ran HSE06 on both spins, each held at its own structure in r²SCAN. In HSE06 the triplet at 0 is 0.36 eV higher than the closed shell. At the closed shell's structure instead, the triplet lies 0.41 eV higher than the closed shell. No state with opposed spins and no net moment was sought.", "No run was made at a positive charge, since the search stops where PBEsol shows no level of the defect's own for more holes, so such a state isn't ruled out.", "The level (0/−1) lies so near the conduction-band bottom that the charge −1 may not be stable.", "Another form of this crystal is 2 meV per atom lower, so this one may be unstable to a distortion that this supercell can't hold."]}, "run_times": {"this_property": ["Our DFT code, r²SCAN single point (6 atoms, 72 k-points): 6 s on 4 vCPUs (AMD EPYC).", "Our DFT code, HSE06 single point with band energies, 2 runs (6 atoms, 135 k-points): 45 s (bands at 2 k-points) and 61 s (bands at 4 k-points) on 16 vCPUs (AMD EPYC).", "Our DFT code, HSE06 single point (6 atoms, 135 k-points): 24 s on 16 vCPUs (AMD EPYC).", "Our DFT code, r²SCAN single point with band energies (6 atoms, 243 k-points, bands at 4 k-points): 8 s on 4 vCPUs (AMD EPYC).", "Our DFT code, r²SCAN DFPT permittivity and Born charges with their ground state, stopped by an error (6 atoms, 72 k-points): 67 s on 16 vCPUs (AMD EPYC).", "Our DFT code, HSE06 DFPT permittivity and Born charges with their ground state (6 atoms, 72 k-points): 11 min on 16 vCPUs (AMD EPYC).", "Our DFT code, r²SCAN DFPT Γ-point phonons with their ground state (6 atoms, 72 k-points): 5.8 min on 4 vCPUs (AMD EPYC).", "pydefect, finite-size charge corrections, 10 runs: 2 to 3 s each on 4 vCPUs, summing to 22 s.", "Our DFT code, r²SCAN relaxation of a supercell's atoms, to compare its spins, 2 runs (54 atoms, 1 k-point): 2.4 min (3 steps) and 6.7 min (spin-polarised, 4 steps) on 4 vCPUs (Intel Xeon).", "Our DFT code, HSE06 single point of a supercell, to compare its spins, 3 runs (54 atoms, 1 k-point): from 2.4 min to 6.6 min (spin-polarised) on 4 vCPUs (Intel Xeon), summing to 14 min.", "Our DFT code, HSE06 single point of the perfect supercell for the step to the valence-band top (54 atoms, 1 k-point): 43 s on 16 vCPUs (Intel Xeon).", "Our DFT code, HSE06 single point with band edges for the step to the valence-band top (6 atoms, 210 k-points): 48 s on 16 vCPUs (Intel Xeon).", "Its runs, timed or not, include those on the perfect crystal, and the semilocal search for the defect's structures."]}}